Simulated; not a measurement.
{"formula": "MnMo2Cl10", "space_group": "P-1", "property": "magnetic ground state among collinear orders", "method": {"name": "r²SCAN+U+rVV10 (U = 1.7 eV on Mn and 2.7 eV on Mo)", "program": "dft", "known_error": "On oxides and halides with a U in our tests, it told rightly whether a magnet has a net moment or is an antiferromagnet in 158 of 184, missed measured ordered moments by 0.3 μB on average, and gave an order to 10 of 11 that really have none. Its competing phases and elements may have used any of our builds. Put on one zero, their energies agreed within 0.13 meV per atom in nine of ten, but about one magnetic run in fifty ended in another state."}, "notes": ["The moments are spins alone, and a site's is that within a sphere whose radius is about 0.4 of its atom's shortest bond. That holds only a third to three quarters of a 4d or 5d ion's spin.", "A label such as Mn2 counts that element's sites, in the structure's order.", "With a U, an order of the d orbitals can distort a crystal far more than it really does."], "caution": "Some of these results are doubtful; see the notes after them.", "values": {"magnetic_order": "ferrimagnetic", "kind_of_order_is_decided_in_this_method": true, "net_moment_μB_per_formula_unit": 1.0, "magnetisation_T": 0.036, "site_moments_μB": {"Mn2": 3.95, "Mn1": -4.43, "Mo4": 1.37, "Mo3": 0.88, "Mo2": -2.09, "Mo1": 2.03, "Cl9": -0.04, "Cl2": -0.04, "Cl1": -0.05, "Cl4": -0.03, "Cl3": -0.06, "Cl6": 0.05, "Cl7": -0.05, "Cl17": -0.09, "Cl20": -0.05, "Cl18": -0.08, "Cl19": -0.04}, "list_of_orders": [{"order": "parallel spins", "energy_meV_per_magnetic_atom": 0}, {"order": "spins opposed in none of the Mn–Mo pairs at 3.54 Å, none of the Mn–Mn pairs at 6.09 Å and all of the Mn–Mo pairs at 7.24 Å", "energy_meV_per_magnetic_atom": 0.5}, {"order": "the ground state's order (spins opposed in half of the Mn–Mo pairs at 3.54 Å, all of the Mn–Mn pairs at 6.09 Å and all of the Mn–Mo pairs at 7.24 Å)", "energy_meV_per_magnetic_atom": 0.9}, {"order": "spins opposed in all of the Mn–Mo pairs at 3.54 Å, none of the Mn–Mn pairs at 6.09 Å and all of the Mn–Mo pairs at 7.24 Å", "energy_meV_per_magnetic_atom": 11.8}]}, "structure": {"cell": {"a": 9.444, "b": 11.756, "c": 12.396, "alpha": 78.83, "beta": 71.4, "gamma": 87.04}, "sites": [["Mn", "2i", 0.0846, 0.2509, 0.2274], ["Mn", "2i", 0.094, 0.2512, 0.7217], ["Mo", "2i", 0.0989, 0.7492, 0.9791], ["Mo", "2i", 0.1042, 0.7503, 0.475], ["Mo", "2i", 0.4935, 0.2492, 0.1255], ["Mo", "2i", 0.496, 0.2449, 0.6225], ["Cl", "2i", 0.0855, 0.1337, 0.9051], ["Cl", "2i", 0.0881, 0.1319, 0.4147], ["Cl", "2i", 0.0898, 0.8679, 0.2882], ["Cl", "2i", 0.092, 0.3679, 0.5438], ["Cl", "2i", 0.0938, 0.3697, 0.037], ["Cl", "2i", 0.0974, 0.6257, 0.1613], ["Cl", "2i", 0.0984, 0.6258, 0.6574], ["Cl", "2i", 0.0998, 0.8753, 0.7978], ["Cl", "2i", 0.2921, 0.3626, 0.7257], ["Cl", "2i", 0.3021, 0.631, 0.8707], ["Cl", "2i", 0.3052, 0.8757, 0.4794], ["Cl", "2i", 0.3075, 0.1293, 0.1177], ["Cl", "2i", 0.3081, 0.123, 0.6156], ["Cl", "2i", 0.3079, 0.6298, 0.3677], ["Cl", "2i", 0.3099, 0.8694, 0.9815], ["Cl", "2i", 0.3148, 0.3701, 0.2255], ["Cl", "2i", 0.4919, 0.8613, 0.7082], ["Cl", "2i", 0.4955, 0.6387, 0.0478], ["Cl", "2i", 0.4974, 0.6375, 0.5513], ["Cl", "2i", 0.4968, 0.8631, 0.2012]], "relaxed_in": "r²SCAN+U+rVV10 (U = 1.7 eV on Mn and 2.7 eV on Mo)", "starting_structure": "a guess, made by putting other elements into another crystal's structure, and relaxing or resizing it with learned potentials"}, "ground_state": {"method": "r²SCAN+U+rVV10", "program": "dft", "energy_above_hull_meV_per_atom": 15}, "notes_on_the_results": {"notes": ["By their coarse meshes of k-points, the list's energies can be several meV off.", "The crystal's relaxation began in space group C2/c with 26 atoms in the primitive cell, and didn't keep that symmetry.", "Spins are opposed in all of the Mn1–Mo1 pairs at 3.52 Å and in all of the Mn2–Mo2 pairs at 3.52 Å.", "This is the lowest state found from 37 collinear starts. The list's distances and energies, per Mn or Mo atom, are from rougher runs with fewer k-points, on one structure from earlier in the search, far from the final one. With the two compared states relaxed and with the full k-points, this state lies 7.7 meV per Mn or Mo atom below the state whose large Mn and Mo spins are parallel. The list leaves out further states, from +2.8 up.", "Parallel spins gain 17.9 meV per Mn or Mo atom by a distortion that changes the crystal's symmetry, to which an opposed order led, and the comparison allows for that.", "The electrons with a U may settle in several states, and this is the lowest that a search found in this cell. The orbitals with a U have less symmetry than the starting structure, and the atoms were free to follow.", "A U works against bonds between atoms of Mo or W, and favours moments in their place. In our tests the U stretched the Mo–Mo pairs of four halides 0.6 to 0.7 Å beyond their measured lengths, which r²SCAN alone missed by 0.2 to 0.3. It stretched two other crystals' by 0.2, and left several as they were. In this crystal, atoms of Mo or W have moments, and their polyhedra share edges or faces. Not all such neighbours really bond. But if these do, their moments, their couplings and the gap may be false, and a form with shorter bonds may be more stable.", "The gap in r²SCAN+U+rVV10 may be too narrow, but a U on Mo or W can also open a gap in a crystal that is really a metal."]}}